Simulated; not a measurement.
{"formula": "Sr2Fe2(PO4)3F2", "space_group": "P-1", "property": "orbital make-up of the electronic states", "method": {"name": "r²SCAN+U (U = 2.5 eV on Fe), with Löwdin's projections of the states", "program": "our DFT code", "known_error": "In our tests on eleven compounds of Cr to Ni, VASP's U, which acts on other orbitals than our DFT code's, gave the d states 1 to 9 points more of the valence edge, in one made the lowest empty state another band's, and moved the d states' centre up by up to 0.4 eV and the anion's p down by up to 0.6 in the five where those were compared, while another choice of orbitals often changes a share by 10 to 60% of itself."}, "notes": ["Our DFT code projects the states on free atoms' orbitals, made orthogonal by Löwdin's method, and our own script averages over energy, so counts and shares are approximate.", "A shell's centre is the mean energy of the middle 80% of its filled states, over all its element's atoms, and its marks are the means around their 10% and 90% points. Its count includes its share of the bonds, so a formally empty shell has one too.", "What a shell has below the lowest energy that is counted, as in the 2s bands of N, O and F, is left out, so its count can be short.", "Energies are from the valence-band top, and states are counted down to −12 eV. A shell may have gaps between its marks, so its centre is a mean and needn't be a level. Weight in a distant band can pull a mark far out, and the centre too.", "The U lowers the filled states of the shell that it acts on and raises the empty ones, so these figures depend on its size.", "The shares of the highest filled and the lowest empty state are means over any states that are degenerate with them. Those within 0.3 eV can differ, since a flatter band nearby can outweigh that state.", "The rest of the states lies in shells that aren't named, such as most elements' outer s, or in no orbital, as between the atoms. Most metals' empty p shells aren't projected on, so their neighbours' counts and shares take in part of that weight.", "The empty d shell of Sr is projected on for the shares, and not for the counts.", "The d shell of Sr is wide enough to take in part of the neighbours' states, so its weight in the filled states can be too high.", "The remaining notes are on the crystal's structure and ground state.", "In our tests on oxides, the gap in r²SCAN with a U missed measured ones by 0.5 eV on average, and was about as often too wide as too narrow.", "r²SCAN+U can choose the wrong magnetic order, or give one to a crystal that really has none."], "caution": "The crystal's structure or ground state is in some doubt; see the notes after the results.", "values": {"filled_shells": {"Fe 3d": {"electrons_per_atom": 5.6, "centre_eV": -5.75, "lower_mark_eV": -7.8, "upper_mark_eV": -1.9}, "P 3p": {"electrons_per_atom": 1.0, "centre_eV": -4.93, "lower_mark_eV": -6.9, "upper_mark_eV": -2.4}, "O 2p": {"electrons_per_atom": 5.1, "centre_eV": -2.79, "lower_mark_eV": -6.7, "upper_mark_eV": -0.5}, "F 2p": {"electrons_per_atom": 5.8, "centre_eV": -2.9, "lower_mark_eV": -4.1, "upper_mark_eV": -2.0}}, "shares_within_0.3_eV_of_the_valence_band_top_percent": {"O 2p": 92, "Fe 3d": 4, "F 2p": 1, "Sr 4d": 1, "the rest": 2}, "shares_within_0.3_eV_of_the_conduction_band_bottom_percent": {"O 2p": 83, "Fe 3d": 14, "the rest": 3}, "shares_of_the_highest_filled_state_percent": {"O 2p": 92, "Fe 3d": 5, "F 2p": 1, "Sr 4d": 1, "the rest": 1}, "shares_of_the_lowest_empty_state_percent": {"O 2p": 80, "Fe 3d": 16, "the rest": 3}}, "structure": {"cell": {"a": 7.953, "b": 8.552, "c": 8.958, "alpha": 101.69, "beta": 114.37, "gamma": 90.38}, "sites": [["Sr", "2i", 0.1133, 0.3019, 0.4216], ["Sr", "2i", 0.2969, 0.7985, 0.4252], ["Fe", "2i", 0.1852, 0.426, 0.8345], ["Fe", "2i", 0.3329, 0.0766, 0.1647], ["P", "2i", 0.049, 0.7456, -0.0011], ["P", "2i", 0.2686, 0.0439, 0.7597], ["P", "2i", 0.4768, 0.4361, 0.2307], ["O", "2i", 0.0093, 0.6488, 0.1077], ["O", "2i", 0.1466, 0.8992, 0.6292], ["O", "2i", 0.1256, 0.2049, 0.1352], ["O", "2i", 0.1433, 0.6551, 0.8943], ["O", "2i", 0.1738, 0.8908, 0.1342], ["O", "2i", 0.1892, 0.1988, 0.7096], ["O", "2i", 0.2916, 0.0393, 0.936], ["O", "2i", 0.3239, 0.4843, 0.7076], ["O", "2i", 0.3792, 0.4098, 0.0398], ["O", "2i", 0.3768, 0.5311, 0.3236], ["O", "2i", 0.4629, 0.0501, 0.7546], ["O", "2i", 0.4932, 0.7346, 0.7277], ["F", "2i", 0.0421, 0.5835, 0.3933], ["F", "2i", 0.3481, 0.1057, 0.4158]], "relaxed_in": "r²SCAN+U (U = 2.5 eV on Fe)", "starting_structure": "a calculated one from the Materials Project"}, "ground_state": {"method": "r²SCAN+U", "program": "our DFT code", "energy_above_hull_meV_per_atom": 35, "magnetic_order": "antiferromagnetic"}, "notes_on_the_results": {"notes": ["The remaining notes are on the crystal's structure and ground state.", "The electrons with a U may settle in several states, and this is the lowest that a search found in this cell."]}, "run_times": {"this_property": ["Our DFT code, r²SCAN+U single point with density of states, 2 runs (84 atoms, 48 k-points, 196-point k-mesh for the density of states, spin-polarised): 6.8 to 10 min each on 32 vCPUs (AMD EPYC).", "Of these, the runs added for the analysis of the shells (methods run: r²SCAN+U) used 3.6 vCPU-hours.", "Of these, the runs added for the analysis of the band edges (methods run: r²SCAN+U) used 5.5 vCPU-hours.", "A calculation may also rest on runs that weren't added for it."]}}